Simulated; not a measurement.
{"formula": "Nb2Mn3Ru", "space_group": "P6_3/mmc", "property": "Mössbauer parameters", "of": {"nucleus": "99Ru"}, "method": {"name": "r²SCAN", "program": "dft", "known_error": "In our tests its isomer shifts missed 11 measured ones by 0.06 mm/s on average, of a range of 1.9."}, "notes": ["The parameters are for atoms at rest. Velocities are for the γ ray of 89.4 keV. The coupling is eQVzz, for the excited level's tabulated quadrupole moment Q of +231 mb (Stone, IAEA, INDC(NDS)-0833, 2021).", "The hyperfine field rests on the calculated magnetic order, leaves out its orbital and dipolar parts, which can be as large, and isn't given as a value. In our tests on two oxides, with parallel spins, it was 0.9 and 2.9 times the measured one.", "The isomer shift is against Ru metal, from the density at the nucleus by a straight line that is fitted to the measured shifts of 11 sites. Four of those are complex ions, which we calculated in salts of our own choice. We haven't compared this nucleus's calculated couplings with measured ones.", "The gradients are those of the magnetic state, whose order, uneven filling of the orbitals or slight distortion can give a site a gradient or an asymmetry that the structure's symmetry forbids.", "The remaining notes are on the crystal's structure and ground state.", "A non-collinear magnetic order, of which none was calculated, may be lower.", "r²SCAN can give a metal moments that are too large, or that the real one lacks, and can choose the wrong order.", "r²SCAN's large moments on Mn made several metals' volumes over 5% too large in our tests."], "caution": "The crystal's structure or ground state is in some doubt; see the notes after the results.", "structure": {"cell": {"a": 4.992, "c": 8.219}, "sites": [["Nb", "4f", "1/3", "2/3", 0.0651], ["Mn", "6h", 0.8291, 0.6582, 0.25], ["Ru", "2a", 0, 0, 0]], "relaxed_in": "r²SCAN", "starting_structure": "a calculated one, made by putting other elements into a structure from the Materials Project or the Crystallography Open Database and relaxing it with the learned potential PET-OMat"}, "values": {"sites": {"Ru": {"isomer_shift_mm_per_s": 0.19, "quadrupole_coupling_mm_per_s": -0.21, "Vzz_1e21_V_per_m2": -2.66, "asymmetry": 0.25, "Vzz_axis": "at 67° to its shortest bond (to Mn)", "contact_hyperfine_field_T": null}}}, "ground_state": {"method": "r²SCAN", "program": "dft", "energy_above_hull_meV_per_atom": 0, "magnetic_order": "antiferromagnetic"}, "notes_on_the_results": {"notes": ["At Ru the calculation gives a contact hyperfine field of size 11.2 T.", "By Löwdin's projections, Ru's d orbitals hold 7.41 electrons, and dxy + dx²−y² − (dxz + dyz)/2 − dz² is +0.02, with z along the axis of Vzz. These counts move charge from anions to cations, so they compare only between sites with like neighbours, and to about 0.03 electron. A positive imbalance makes Vzz more positive, but uneven p orbitals, which aren't counted, often outweigh it.", "The remaining notes are on the crystal's structure and ground state.", "In its magnetic order, a distortion strains the crystal by up to 1.1% and shifts atoms by up to 0.09 Å, which is averaged out in the structure that is given."]}, "run_times": {"this_property": ["r²SCAN single point with electric field gradients, 2 runs (24 atoms, spin-polarised): 72 s (250 k-points) and 2.4 min (588 k-points) on 16 vCPUs (AMD EPYC).", "r²SCAN single point (24 atoms, 250 k-points, spin-polarised): 93 s on 16 vCPUs (AMD EPYC).", "Together these used 82 vCPU-minutes."]}}